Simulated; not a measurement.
{"formula": "Co3Fe(PO4)4", "space_group": "Pm", "property": "surface energy and band edges", "of": {"face": "(0 1 0)", "terminations": ["2 O, with CoFeP2O4 at 1.20 Å beneath it as cut", "2 O, with Co2P2O4 at 1.20 Å beneath it as cut"]}, "method": {"name": "r²SCAN+U (U = 2.3 eV on Co and 2.5 eV on Fe) on a slab, with HSE06 for the band edges that are marked so", "program": "dft", "known_error": "Magnets with a gap are untested, and on ten faces of other crystals ionisation energies were on average 0.8 eV too low in r²SCAN and 0.4 eV off in HSE06, and up to 1.7 and 1.1 too low. No slab in those tests had a U."}, "notes": ["The slab was started in the crystal's magnetic order, and no other was tried at the face.", "The band edges are the crystal's own, and leave out the face's states in the gap, which either side may hold.", "The moments are sizes, for each element's outermost atoms, however deep those lie. Each is within a sphere whose radius is about 0.4 of its atom's shortest bond, so a change in that bond at the face changes the value by that alone.", "The cut breaks 6.5 Co–O (2.09 to 2.11 Å) and 2.2 Fe–O (2.05 Å) bonds per nm², for the two new faces together.", "The slab's two sides differ, so its energy and stress are their means, and any pair of numbers is in the order of the terminations.", "In the slab's middle, the orbitals that have a U started from the crystal's own filling. Near its faces they went on from a thinner slab's, which had started from that too. The free atoms were slightly shaken. The outer ions' other fillings weren't searched, and one may lie lower.", "The slab is bare and stoichiometric. A learned potential (PET-OMat) chose its cut and starting positions, from which r²SCAN+U relaxed it, with its middle held. A reconstruction may have been missed.", "The remaining notes are on the crystal's structure and ground state.", "In our tests on oxides, the gap in r²SCAN with a U missed measured ones by 0.5 eV on average, and was about as often too wide as too narrow.", "r²SCAN+U can choose the wrong magnetic order, or give one to a crystal that really has none."], "caution": "Some of these results are doubtful; see the notes after them.", "values": {"mean_surface_energy_J_per_m2": 0.37, "ionisation_energy_eV": [8.85, 8.9], "electron_affinity_eV": [7.31, 7.35], "ionisation_energy_hse06_eV": [9.74, 9.77], "electron_affinity_hse06_eV": [6.9, 6.94], "filled_surface_states_above_valence_top_eV": 0.31, "mean_tensile_surface_stress_averaged_over_directions_N_per_m": -0.5, "outer_atoms_move_out_from_slab_middle_A": [{"O": 0.02}, {"O": 0.01}], "moment_within_spheres_of_topmost_atoms_μB": [{"Co": 2.91, "Fe": 3.87}, {"Co": 2.92, "Fe": 3.97}], "their_moment_within_spheres_in_the_crystal_μB": [{"Co": 2.98, "Fe": 3.97}, {"Co": 2.98, "Fe": 3.97}]}, "structure": {"cell": {"a": 4.801, "b": 5.819, "c": 9.661, "beta": 90.58}, "sites": [["Co", "1a", 0, 0, 0], ["Co", "1a", 0.403, 0, 0.503], ["Co", "1b", 0.4965, 0.5, 0.9616], ["Fe", "1b", 0.8954, 0.5, 0.4597], ["P", "1a", 0.5581, 0, 0.8251], ["P", "1a", 0.8469, 0, 0.3236], ["P", "1b", 0.0639, 0.5, 0.1368], ["P", "1b", 0.3376, 0.5, 0.6406], ["O", "1a", 0.1598, 0, 0.353], ["O", "1a", 0.2457, 0, 0.8523], ["O", "1a", 0.5996, 0, 0.668], ["O", "1a", 0.8007, 0, 0.1673], ["O", "1b", 0.1105, 0.5, 0.2921], ["O", "1b", 0.2898, 0.5, 0.7969], ["O", "1b", 0.6467, 0.5, 0.6132], ["O", "1b", 0.7503, 0.5, 0.1073], ["O", "2c", 0.2129, 0.2933, 0.0666], ["O", "2c", 0.1849, 0.2945, 0.5693], ["O", "2c", 0.7108, 0.2063, 0.8935], ["O", "2c", 0.6979, 0.2059, 0.3947]], "relaxed_in": "r²SCAN+U (U = 2.3 eV on Co and 2.5 eV on Fe)", "starting_structure": "a calculated one from the Materials Project", "slab": {"atoms": 72, "thickness_A": 17.5, "surface_cell": {"a": 4.8, "b": 9.66, "gamma": 89.4}}}, "ground_state": {"method": "r²SCAN+U", "program": "dft", "energy_above_hull_meV_per_atom": 44, "magnetic_order": "ferrimagnetic", "kind_of_order_is_decided_in_this_method": false}, "notes_on_the_results": {"notes": ["In HSE06 the crystal and the slab may have their open shells in different states, so its band edges are less sure.", "The remaining notes are on the crystal's structure and ground state.", "The magnetic order is undecided, since the lowest states are too close to rank with confidence."]}, "run_times": {"this_property": ["The learned potential PET-OMat, first guess at the structure, which DFT may not use (24 atoms): 11 s on 4 vCPUs (AMD EPYC).", "The learned potential PET-OMat, screening and relaxations of candidate slabs (at most 96 atoms, 13 faces): 8.7 min on 16 vCPUs (AMD EPYC).", "r²SCAN+U single point, 5 runs (spin-polarised): from 11 s (24 atoms, 75 k-points) to 4.6 min (72 atoms, 15 k-points, cell with vacuum) on 16 vCPUs, summing to 8.1 min.", "r²SCAN+U relaxation in a fixed cell, 3 runs (spin-polarised): from 95 s (72 atoms, 8 k-points, cell with vacuum, 8 steps) to 2.2 min (48 atoms, 8 k-points, cell with vacuum, 7 steps) on 16 vCPUs, summing to 6.0 min.", "r²SCAN+U single point with band energies (72 atoms, 15 k-points, bands at 22 k-points, spin-polarised, cell with vacuum): 4.2 min on 16 vCPUs (AMD EPYC).", "r²SCAN+U single point with band energies (24 atoms, 30 k-points, bands at 1 k-point, spin-polarised): 57 s on 4 vCPUs (Intel Xeon).", "HSE06 single point with band energies (24 atoms, 30 k-points, bands at 7 k-points, spin-polarised): 54 s on 16 vCPUs (AMD EPYC).", "HSE06 single point (48 atoms, 6 k-points, spin-polarised, cell with vacuum): 49 min on 16 vCPUs (Intel Xeon).", "Together these used 21 vCPU-hours."]}}